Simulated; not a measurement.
{"formula": "Ti2PdPtGe2", "space_group": "Pm", "property": "orbital make-up of the electronic states", "method": {"name": "r²SCAN, with Löwdin's projections of the states", "program": "our DFT code", "known_error": "In our tests on 61 crystals, our DFT code and VASP agreed within 0.05 eV on a centre and 1 point on a share nine times in ten, but another choice of orbitals often changes a share by 10 to 60% of itself, and typically moves a centre by 0.1 eV, or by 0.3 for an early metal's d and 0.7 for a metal's p."}, "notes": ["Our DFT code projects the states on free atoms' orbitals, made orthogonal by Löwdin's method, and our own script averages over energy, so counts and shares are approximate.", "A shell's centre is the mean energy of the middle 80% of its filled states, over all its element's atoms, and its marks are the means around their 10% and 90% points. Its count includes its share of the bonds, so a formally empty shell has one too.", "Energies are from the valence-band top, and states are counted down to −12 eV, or −17 for Ti 3d, Ge 4s and Ge 4p. A shell may have gaps between its marks, so its centre is a mean and needn't be a level. Weight in a distant band can pull a mark far out, and the centre too.", "The shares of the highest filled and the lowest empty state are means over any states that are degenerate with them. Those within 0.3 eV can differ, since a flatter band nearby can outweigh that state.", "The rest of the states lies in shells that aren't named, such as most elements' outer s, or in no orbital, as between the atoms. Most metals' empty p shells aren't projected on, so their neighbours' counts and shares take in part of that weight.", "These states are calculated without spin–orbit coupling, which would split Pt 5d.", "The remaining notes are on the crystal's structure and ground state.", "In an intermetallic compound, boride, carbide or silicide of a transition metal, the gap in r²SCAN can be too wide as well as too narrow."], "values": {"filled_shells": {"Ti 3d": {"electrons_per_atom": 2.8, "centre_eV": -1.84, "lower_mark_eV": -5.3, "upper_mark_eV": -0.4}, "Pd 4d": {"electrons_per_atom": 9.1, "centre_eV": -4.19, "lower_mark_eV": -5.2, "upper_mark_eV": -2.9}, "Pt 5d": {"electrons_per_atom": 8.8, "centre_eV": -4.3, "lower_mark_eV": -5.5, "upper_mark_eV": -2.8}, "Ge 4s": {"electrons_per_atom": 1.5, "centre_eV": -8.71, "lower_mark_eV": -10.0, "upper_mark_eV": -3.1}, "Ge 4p": {"electrons_per_atom": 3.2, "centre_eV": -2.86, "lower_mark_eV": -5.5, "upper_mark_eV": -0.7}}, "shares_within_0.3_eV_of_the_valence_band_top_percent": {"Ti 3d": 79, "Ge 4p": 13, "Pt 5d": 1, "Pd 4d": 1, "the rest": 5}, "shares_within_0.3_eV_of_the_conduction_band_bottom_percent": {"Ti 3d": 71, "Ge 4p": 12, "Pd 4d": 8, "Pt 5d": 6, "the rest": 2}, "shares_of_the_highest_filled_state_percent": {"Ti 3d": 89, "Ge 4p": 4, "the rest": 6}, "shares_of_the_lowest_empty_state_percent": {"Ti 3d": 59, "Ge 4p": 18, "Pd 4d": 12, "Pt 5d": 8, "the rest": 2}}, "structure": {"cell": {"a": 7.266, "b": 4.195, "c": 13.912, "beta": 100.02}, "sites": [["Ti", "1a", 0, 0, 0], ["Ti", "1a", 0.2495, 0, 0.75], ["Ti", "1a", 0.4993, 0, 0.5001], ["Ti", "1a", 0.7495, 0, 0.249], ["Ti", "1b", 0.0001, 0.5, 0.4999], ["Ti", "1b", 0.2491, 0.5, 0.249], ["Ti", "1b", 0.4994, 0.5, 0.0002], ["Ti", "1b", 0.7499, 0.5, 0.75], ["Pd", "1a", 0.187, 0, 0.5624], ["Pd", "1a", 0.6871, 0, 0.0618], ["Pd", "1a", 0.9371, 0, 0.8126], ["Pd", "1b", 0.1868, 0.5, 0.0619], ["Pt", "1a", 0.4372, 0, 0.3123], ["Pt", "1b", 0.4374, 0.5, 0.8127], ["Pt", "1b", 0.6874, 0.5, 0.5622], ["Pt", "1b", 0.9369, 0.5, 0.3123], ["Ge", "1a", 0.1249, 0, 0.3755], ["Ge", "1a", 0.3742, 0, 0.1236], ["Ge", "1a", 0.6265, 0, 0.8755], ["Ge", "1a", 0.8766, 0, 0.6258], ["Ge", "1b", 0.123, 0.5, 0.8751], ["Ge", "1b", 0.3728, 0.5, 0.6245], ["Ge", "1b", 0.6243, 0.5, 0.3746], ["Ge", "1b", 0.8741, 0.5, 0.1235]], "relaxed_in": "r²SCAN", "starting_structure": "a calculated one from the Open Quantum Materials Database"}, "ground_state": {"method": "r²SCAN", "program": "our DFT code", "energy_above_hull_meV_per_atom": 33, "magnetic_order": "none"}, "run_times": {"this_property": ["Our DFT code, r²SCAN single point with density of states (24 atoms, 84 k-points, 416-point k-mesh for the density of states): 3.2 min on 16 vCPUs (AMD EPYC)."]}}